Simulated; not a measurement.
{"title": "CHF₃ breaking the Si–N back bond of (*N)₂SiF₂, on amorphous Si₃N₄ with 4.3 F and 4.3 NH per nm² (after 1 HF), at site 1", "sort": "cleavage of a back bond", "process": "chemical etching, by neutral molecules or atoms in a vacuum, with no ions, light or solvent", "equation": "(*N)₂SiF₂ + CHF₃(g) → (*N)SiF₃ + *N(CHF₂)", "notation": "A star marks an atom that is bound to the rest of the solid, a dot a dangling bond, and (g) one molecule or atom in the gas.", "surface": "amorphous Si₃N₄ with 4.3 F and 4.3 NH per nm². The surface had already been through (*N)₃SiF + HF(g) → (*N)₂SiF₂ + *NH. Each earlier step gave the lowest such product that a search found, whatever its barrier. The values are those of this slab's site 1 alone, and a glass's other sites can differ widely, even with the same formula.", "molecules": ["CHF₃, trifluoromethane"], "series": [{"series": "A molecule breaks one of a surface atom's bonds (the proton's relay: none; the surface: amorphous Si₃N₄ with 4.3 F and 4.3 NH per nm²; the site: 1; the bond: to *N (a back bond); the atom's end groups: F₂; the atom's bonds to the solid: 2; the earlier steps: 1 × HF)", "what_changes": "the etchant", "here": "CHF₃"}, {"series": "A molecule breaks one of a surface atom's bonds (the etchant: CHF₃; the proton's relay: none; the atom's end groups: F₂; the atom's bonds to the solid: 2; the earlier steps: 1 × HF; the kind of bond: one to the solid)", "what_changes": "the surface and its site", "here": "amorphous Si₃N₄ with 4.3 F and 4.3 NH per nm²; site 1; (*N)₂SiF₂; bond to *N (a back bond)"}, {"series": "A molecule breaks one of a surface atom's bonds (the etchant: CHF₃; the proton's relay: none; the surface: amorphous Si₃N₄ with 4.3 F and 4.3 NH per nm²; the site: 1; the atom's end groups at first: F; the kind of bond: one to the solid; the earlier steps' gas: HF)", "what_changes": "the number of earlier steps on that atom", "here": "1, (*N)₂SiF₂, bond to *N (a back bond)"}], "method": {"slab": "The slab was cut from a glass that learned NEP potentials quenched from the melt, and that r²SCAN+rVV10 relaxed to zero stress. Its lower part is held, and the cut bonds there are capped with H. The learned PET-MAD-S 1.6 annealed both the glass and the slab's top, and r²SCAN+rVV10 then chose among several forms. For this record DFT relaxed all but the 39 held atoms of the slab's 97 (Si₃₁N₄₁H₁₉F₆), in a periodic cell of 10.73 by 10.87 Å at 87° (1.16 nm²) that is 25 Å high. The cell's sides and the held atoms' places were set beforehand, with our DFT code, another plane-wave PAW code.", "dft": "Plane-wave PAW DFT in VASP 6.6.1, with a cutoff of 500 eV, the Γ point alone, Gaussian smearing of 0.01 eV and a dipole correction. Each gas is one molecule in a box, at the same cutoff. The PAW datasets are VASP's C_GW_new, F_GW_new, H_GW, N_GW_new and Si, whose projectors are applied in real space on slabs. Structures were converged on r²SCAN+rVV10's own forces, to 0.03 eV/Å unless a doubt says otherwise, by our optimiser, in which a learned potential only chooses the next point. Each energy is then a single point from a fresh start, with its total moment held at a whole number. Where a closed shell on a slab had orbitals that polarise easily, or a narrow gap, a start with opposed moments was tried too, and a triplet if that won, if the gap was narrow or, in r²SCAN+rVV10, if one atom had filled and empty levels close together. A molecule with a small gap was tried at other total moments. Other methods began from r²SCAN+rVV10's moments, and on a slab kept an open shell's total. The lowest state is given, and that search can miss a lower one. The values in HSE06-D3(BJ), rev-vdW-DF2 and RPBE are such single points on r²SCAN+rVV10's structures, and not those methods' own minima or saddles. RPBE has no dispersion term, so can put a state that dispersion binds, as it does a large adsorbed molecule, far too high. Short launches in RPBE start each run, seed its spins, and print the charges of r²SCAN+rVV10's orbitals, which they then hold still. Their energies and forces, of which VASP can warn, aren't used. HSE06's exact exchange is on VASP's coarser grid (PRECFOCK = Fast), which by an estimate puts about 1% of such cases off by 0.02 to 0.05 eV, or over 10% of a small value.", "search": "Paths were searched with the potential PET-MAD (PET-MAD-S 1.6, learned from r²SCAN without spin), with D3(BJ) added. From 2 choices of reacting atoms it relaxed 123 poses with the bonds half made, tried to climb from 21 of them to saddles, and drove the bonds from 10 other starts, and found 4 paths, repeats included. 3 of the lowest paths were then tried in DFT. The record gives one that runs downhill from the gas if there is one, and otherwise the lowest, preferring those without side reactions. Each saddle has a negative curvature in DFT, and was followed down on both sides. A lower path, or another reaction altogether, may exist. Any barrier between the gas and the path's start wasn't searched for in DFT. Beside those counts, a second search from 33 new starts, with another learned potential, offered DFT no further path. The lowest product was also sought by a second search, from new starts.", "zero_point_terms": "They are harmonic, from the vibrations of 12 atoms at and around the reacting bonds, with all the others held. DFT's are from central differences of 0.03 Å, which soften the turning of an X–H, so that a free H₂'s or HF's reads up to about 200i cm⁻¹. "}, "known_errors": ["Where 17 saddles from the same search were set against experiments, mostly for small molecules on silicon and metals, r²SCAN+rVV10's energy from the gas was off by 0.38 eV on average (70% of their mean size), and too low in 16. Against seven measured activation energies of eliminations from silanes, halodisilanes and germanes in the gas, r²SCAN+rVV10 with zero-point terms was off by 0.18 eV on average (8%), and missed our mark on the changes between like reactions (0.28 eV off, or about 100% of their mean size). On those molecules ωB97M-V (7%) and CCSD(T) (5%) met our marks. The highest step of one atom's removal didn't predict the measured activation energies of eight whole etches of Si and SiO₂, and missed our mark. Three of those, all by halogens or their atoms, had a stage for which no path to a stable product was found, and the other five were off by 0.8 eV on average (about 80%). These checks, and any counts of repeated searches, are from calculations in our DFT code, another code. The quickest 26 of 28 steps that were searched afresh in both codes had the same sort of outcome, though in one a search found only a part of the path. Their r²SCAN+rVV10 barriers and other energies differed by a mean 0.018 eV (under 2%), and by at most 0.05 eV but for two reaction energies (0.13 and 0.28 eV), whose searches probably found different products. The other 2 weren't compared.", "In a random 44 steps with a whole barrier, a harder search from another seed moved that by a mean 0.04 eV (3%), and lowered no highest saddle by over 0.05 eV, but in two it found only a barrier 0.3 or 0.5 eV (5 or 48%) higher. Of eight with a partial or stray path, it lowered one by 1.05 eV (75% of those barriers' mean). Of 11 with no barrier, it gave a saddle in one. ", "Energies are electronic ones, extrapolated to no smearing, with no zero-point, thermal or entropy terms and no spin–orbit coupling. They hold for this slab and coverage, and the slab's size wasn't varied for this case.", "A surface that earlier steps prepared may not be in its lowest form. "], "doubts": ["This is one patch of 1.2 nm² of one glass, whose sites differ from each other and from other patches'. Its top has tetrahedra that share an edge, which may be unusually reactive."], "reacting_bonds": {"mechanism_searched": "The reacting Si atom gains F, and the N atom from which it parts gains CHF₂.", "site_and_mechanism": "directly", "bonds_to_form": ["Si71–F100", "N70–C98"], "bonds_to_break": ["F100–C98", "Si71–N70"]}, "outcome": "One saddle was found on the path.", "values": [{"quantity": "barrier", "definition": "The energy of the saddle less that of the adsorbed complex. The path itself starts 0.15 eV above the latter, and no barrier between those two was calculated.", "eV": {"r²SCAN+rVV10": 3.0, "HSE06-D3(BJ)": 3.31, "rev-vdW-DF2": 2.86, "RPBE": 3.14}, "agreement": "The slab's 3 methods with dispersion span 0.45 eV, or 15% of r²SCAN+rVV10's value.", "zero_point_term_to_add_eV": {"r²SCAN+rVV10": -0.06}}, {"quantity": "saddle's energy from the gas", "definition": "The energy of the saddle less that of the reactants apart. It's negative where the saddle lies below the gas's level.", "eV": {"r²SCAN+rVV10": 2.59, "HSE06-D3(BJ)": 2.95, "rev-vdW-DF2": 2.49, "RPBE": 3.18}, "agreement": "The slab's 3 methods with dispersion agree on the sign, and span 0.46 eV, or 18% of r²SCAN+rVV10's value. RPBE, without dispersion, has the same sign as r²SCAN+rVV10.", "zero_point_term_to_add_eV": {"r²SCAN+rVV10": -0.05}}, {"quantity": "reverse barrier", "definition": "The energy of the saddle less that of the path's end.", "eV": {"r²SCAN+rVV10": 3.38, "HSE06-D3(BJ)": 3.55, "rev-vdW-DF2": 3.11, "RPBE": 3.16}, "agreement": "The slab's 3 methods with dispersion span 0.44 eV, or 13% of r²SCAN+rVV10's value.", "zero_point_term_to_add_eV": {"r²SCAN+rVV10": -0.09}}, {"quantity": "largest rise", "definition": "Each method's own largest rise from one state to a later one, between the reactants and the products, among the states that it calculated. In r²SCAN+rVV10 it's from the adsorbed complex to the saddle.", "eV": {"r²SCAN+rVV10": 3.0, "HSE06-D3(BJ)": 3.31, "rev-vdW-DF2": 2.86, "RPBE": 3.18}, "agreement": "The slab's 3 methods with dispersion span 0.45 eV, or 15% of r²SCAN+rVV10's value.", "zero_point_term_to_add_eV": {"r²SCAN+rVV10": -0.06}}, {"quantity": "adsorption energy", "definition": "The energy of the adsorbed complex less that of the reactants apart. It's negative where the gas binds, before it reacts. Only places near the reacting sites were searched.", "eV": {"r²SCAN+rVV10": -0.42, "HSE06-D3(BJ)": -0.35, "rev-vdW-DF2": -0.37, "RPBE": 0.04}, "agreement": "The slab's 3 methods with dispersion agree on the sign, and span 0.07 eV, or 17% of r²SCAN+rVV10's value. RPBE, without dispersion, has the opposite sign to r²SCAN+rVV10.", "zero_point_term_to_add_eV": {"r²SCAN+rVV10": 0.01}}, {"quantity": "reaction energy", "definition": "The energy of the path's end less that of the reactants apart. It's negative where the step releases energy. The product is the minimum in which this path ends, and may not be the lowest.", "eV": {"r²SCAN+rVV10": -0.8, "HSE06-D3(BJ)": -0.6, "rev-vdW-DF2": -0.62, "RPBE": 0.02}, "agreement": "The slab's 3 methods with dispersion agree on the sign, and span 0.20 eV, or 25% of r²SCAN+rVV10's value.", "zero_point_term_to_add_eV": {"r²SCAN+rVV10": 0.05}}, {"quantity": "reaction energy to the lowest product found", "definition": "The same equation's energy, to the lowest product of a separate search over sites and conformers, which a learned potential proposed and DFT relaxed. No path to that product was calculated. This case's series take this value. Its route or site: directly. In it N66 is bonded to C98, Si63 and Si51; Si71 is bonded to F100, F96, F95 and N70; C98 is bonded to H99, F102, F101 and N66; F100 is bonded to Si71.", "eV": {"r²SCAN+rVV10": -1.07, "HSE06-D3(BJ)": -0.89, "rev-vdW-DF2": -0.92, "RPBE": -0.37}, "agreement": "The slab's 3 methods with dispersion agree on the sign, and span 0.18 eV, or 17% of r²SCAN+rVV10's value. RPBE, without dispersion, has the same sign as r²SCAN+rVV10."}], "rate_constants": {"about": "log₁₀ of rates in s⁻¹ over one saddle at one site, by harmonic transition-state theory. Each takes its method's energies, and r²SCAN+rVV10's quantum vibrations of the atoms that the zero-point terms cover, with those under 50 cm⁻¹ raised to that. The spread is that of the methods with dispersion. It isn't the whole error, since tunnelling, other paths, anharmonic motion and the other atoms' entropy are left out. None is given where a barrier is too low for the theory, or from a molecule that the method binds by under 3kT. They haven't been checked against measurements, and aren't rates of growth or etching.", "tables": [{"of": "From the gas over the saddle. It's for a free site and an ideal gas at 1 Torr, and holds while adsorbed molecules mostly desorb again. None is given where they would mostly fill the site.", "rates": [{"celsius": 25, "log10_per_second": {"r²SCAN+rVV10": -42.0, "HSE06-D3(BJ)": -48.2, "rev-vdW-DF2": -40.4, "RPBE": -51.9}, "spread_in_decades": 7.8}, {"celsius": 250, "log10_per_second": {"r²SCAN+rVV10": -23.1, "HSE06-D3(BJ)": -26.6, "rev-vdW-DF2": -22.2, "RPBE": -28.8}, "spread_in_decades": 4.4}, {"celsius": 600, "log10_per_second": {"r²SCAN+rVV10": -12.8, "HSE06-D3(BJ)": -15.0, "rev-vdW-DF2": -12.3, "RPBE": -16.2}, "spread_in_decades": 2.7}]}, {"of": "From the adsorbed complex over the saddle. The molecule can desorb instead, so this doesn't rank gases by how readily they react.", "rates": [{"celsius": 25, "log10_per_second": {"r²SCAN+rVV10": -38.3, "HSE06-D3(BJ)": -43.4, "rev-vdW-DF2": -35.9, "RPBE": null}, "spread_in_decades": 7.5}, {"celsius": 250, "log10_per_second": {"r²SCAN+rVV10": -16.9, "HSE06-D3(BJ)": -19.8, "rev-vdW-DF2": -15.5, "RPBE": null}, "spread_in_decades": 4.3}, {"celsius": 600, "log10_per_second": {"r²SCAN+rVV10": -5.5, "HSE06-D3(BJ)": -7.2, "rev-vdW-DF2": -4.6, "RPBE": null}, "spread_in_decades": 2.6}]}, {"of": "Backwards from the path's end over the saddle.", "rates": [{"celsius": 25, "log10_per_second": {"r²SCAN+rVV10": -42.8, "HSE06-D3(BJ)": -45.6, "rev-vdW-DF2": -38.1, "RPBE": -39.0}, "spread_in_decades": 7.5}, {"celsius": 250, "log10_per_second": {"r²SCAN+rVV10": -18.6, "HSE06-D3(BJ)": -20.2, "rev-vdW-DF2": -16.0, "RPBE": -16.4}, "spread_in_decades": 4.2}, {"celsius": 600, "log10_per_second": {"r²SCAN+rVV10": -5.7, "HSE06-D3(BJ)": -6.6, "rev-vdW-DF2": -4.1, "RPBE": -4.4}, "spread_in_decades": 2.5}]}]}, "states": {"about": "All of these are r²SCAN+rVV10's, unless a key names another method. An atom's number is its place in the cell, and a bonded neighbour is any atom within about 1.3 times the sum of the covalent radii, which at a saddle can be a mere contact. Energies count from the surface before the step, with any arriving gas far away. An imaginary wavenumber is from DFT's curvature along a direction that the optimiser's model gave, so its size is roughly a lower limit. Stiff vibrations are the harmonic ones above 1300 cm⁻¹, of the atoms around the reacting bonds alone. A slab's gap and edges are those of the whole thin slab at its k-points, surface states and underside included, so they aren't the material's own. Where a molecule has no bound empty level, its LUMO is a state of its box. The dipole is the whole cell's, and is positive where its positive end is on top. Bader's charges are from VASP's smooth valence density, in basins that critic2 found, and in tests lay up to 0.23 e from those of our DFT code (about 6% of Si's, and 10% of H's). ", "in_order": [{"state": "the surface before the step", "is": "a minimum", "lengths_Å": {"Si71–N70": 1.72}, "bonded_neighbours_Å": {"N70": "Si71 1.72, Si69 1.74, Si60 1.77", "Si71": "F95 1.58, F96 1.58, N70 1.72, N66 1.74"}, "bader_charges_e": {"N70": -2.31, "Si71": 3.19}, "gap_eV": {"r²SCAN+rVV10": 4.18, "HSE06-D3(BJ)": 5.04}, "band_edges_from_the_vacuum_eV": {"r²SCAN+rVV10": {"highest_filled": -6.28, "lowest_empty": -2.1}, "HSE06-D3(BJ)": {"highest_filled": -6.97, "lowest_empty": -1.93}}, "dipole_e_Å": -0.65}, {"state": "the arriving gas", "is": "a molecule of CHF₃", "lengths_Å": {"F100–C98": 1.34}, "stiff_vibrations_per_cm": [1368, 1372, 3106], "bonded_neighbours_Å": {"C98": "H99 1.09, F100 1.34, F102 1.34, F101 1.34", "F100": "C98 1.34"}, "bader_charges_e": {"C98": 1.88, "F100": -0.67}, "homo_lumo_gap_eV": {"r²SCAN+rVV10": 9.81, "HSE06-D3(BJ)": 10.62}}, {"state": "the adsorbed complex", "is": "a minimum off the path, the lowest that was found with the gas whole, which may lie at another site", "energy_eV": -0.42, "lengths_Å": {"F100–C98": 1.34, "F101–H86": 2.27, "H99–F93": 2.49}, "stiff_vibrations_per_cm": [1356, 1368, 3141], "bonded_neighbours_Å": {"H86": "N54 1.02", "F93": "Si63 1.61", "C98": "H99 1.09, F102 1.33, F100 1.34, F101 1.35", "H99": "C98 1.09", "F100": "C98 1.34", "F101": "C98 1.35"}, "bader_charges_e": {"H86": 0.5, "F93": -0.86, "C98": 1.83, "H99": 0.17, "F100": -0.67, "F101": -0.68, "sum over the atoms from the gas": -0.01}, "gap_eV": {"r²SCAN+rVV10": 4.17, "HSE06-D3(BJ)": 5.06}, "dipole_e_Å": -0.61}, {"state": "the path's start", "is": "a minimum", "energy_eV": -0.27, "lengths_Å": {"Si71–F100": 3.57, "N70–C98": 3.25, "F100–C98": 1.34, "Si71–N70": 1.72}}, {"state": "the saddle", "is": "a saddle", "energy_eV": 2.59, "lengths_Å": {"Si71–F100": 1.74, "N70–C98": 2.56, "F100–C98": 2.18, "Si71–N70": 1.8}, "angles_deg": {"C98–F100–Si71": 107, "N70–Si71–F100": 86, "F100–C98–N70": 61, "Si71–N70–C98": 91}, "imaginary_wavenumber_per_cm": 287, "stiff_vibrations_per_cm": [1339, 1488, 2939], "bonded_neighbours_Å": {"N70": "Si69 1.75, Si60 1.76, Si71 1.80", "Si71": "F95 1.61, F96 1.62, F100 1.74, N70 1.80, N66 1.90", "C98": "H99 1.10, F101 1.27, F102 1.27", "F100": "Si71 1.74"}, "bader_charges_e": {"N70": -2.2, "Si71": 3.23, "C98": 1.57, "F100": -0.8, "sum over the atoms from the gas": -0.17}, "gap_eV": {"r²SCAN+rVV10": 1.29, "HSE06-D3(BJ)": 2.2}, "dipole_e_Å": -0.44}, {"state": "the path's end", "is": "a minimum", "energy_eV": -0.8, "lengths_Å": {"Si71–F100": 1.57, "N70–C98": 1.42, "F100–C98": 2.84, "Si71–N70": 3.58}, "stiff_vibrations_per_cm": [1357, 1415, 3011], "bonded_neighbours_Å": {"N70": "C98 1.42, Si69 1.73, Si60 1.77", "Si71": "F100 1.57, F96 1.57, F95 1.58, N66 1.72", "C98": "H99 1.10, F102 1.36, F101 1.38, N70 1.42", "F100": "Si71 1.57"}, "bader_charges_e": {"N70": -1.89, "Si71": 3.24, "C98": 1.57, "F100": -0.83, "sum over the atoms from the gas": -0.51}, "gap_eV": {"r²SCAN+rVV10": 4.26, "HSE06-D3(BJ)": 5.06}, "dipole_e_Å": -0.78}]}, "structures": {"about": "Positions in Å of the reacting groups and the atoms that hold them, with the vacuum along +z. The minima and saddles are r²SCAN+rVV10's. The slab is periodic in its plane, so two bonded atoms may be printed a cell apart.", "the path's start": "Si60 4.50 10.65 12.21; N66 2.90 13.52 12.64; Si69 2.20 9.43 12.91; N70 3.23 10.74 13.43; Si71 2.81 12.34 13.91; F95 3.86 12.74 15.03; F96 1.40 12.39 14.63; C98 3.91 9.48 16.35; H99 4.54 10.33 16.07; F100 2.63 9.84 16.45; F101 4.30 8.95 17.51; F102 4.00 8.50 15.41", "the saddle": "Si60 4.46 10.68 12.20; N66 2.87 13.46 12.64; Si69 2.21 9.44 12.88; N70 3.20 10.77 13.42; Si71 2.84 12.35 14.19; F95 4.17 13.05 14.77; F96 1.33 12.85 14.50; C98 4.23 9.88 15.58; H99 4.65 9.55 14.62; F100 2.74 11.46 15.68; F101 4.94 10.62 16.33; F102 3.39 9.15 16.18", "the path's end": "Si60 4.51 10.62 12.26; N66 3.00 13.79 12.77; Si69 2.20 9.29 12.88; N70 3.32 10.41 13.56; Si71 3.38 13.89 14.44; F95 4.06 15.26 14.82; F96 2.11 13.67 15.33; C98 3.67 10.10 14.90; H99 3.47 9.06 15.20; F100 4.46 12.83 14.83; F101 5.02 10.30 15.10; F102 3.02 10.89 15.79"}, "run_times": ["search for the lowest product with the learned potential PET-MAD and D3(BJ), 2 runs (97 to 102 atoms): 396 to 439 s each on 16 vCPUs (AMD EPYC, Intel Xeon).", "r²SCAN+rVV10 relaxation in VASP, with the learned potential PET-MAD choosing the steps, 2 runs (95 to 97 atoms): 328 to 342 s each on 16 vCPUs (AMD EPYC).", "r²SCAN+rVV10 single point in VASP, after a rough start in RPBE, 13 runs (95 to 102 atoms): 137 to 576 s each on 32 vCPUs (AMD EPYC, Intel Xeon).", "r²SCAN+rVV10 relaxation of a molecule in VASP, with the learned potential PET-MAD choosing the steps, 2 runs (2 to 5 atoms): 112 to 305 s each on 8 vCPUs (AMD EPYC).", "r²SCAN+rVV10 single point of a molecule in VASP, after a rough start in RPBE, 2 runs (2 to 5 atoms): 94 to 122 s each on 8 vCPUs (AMD EPYC).", "relaxations with the learned potential PET-MAD and D3(BJ) (97 atoms): 327 s on 8 vCPUs (AMD EPYC).", "search for the step's paths with the learned potential PET-MAD and D3(BJ) (102 atoms): 7,637 s on 16 vCPUs (AMD EPYC).", "starts for a second search with the learned potential PET-MAD and D3(BJ) (102 atoms): 519 s on 8 vCPUs (AMD EPYC).", "searches for saddles and their ends with a learned potential, and not DFT (102 atoms): 117 s on one shared H100.", "r²SCAN+rVV10 relaxation in VASP, with the learned potential PET-MAD choosing the steps, 8 runs (97 to 102 atoms): 179 to 415 s each on 32 vCPUs (AMD EPYC, Intel Xeon).", "r²SCAN+rVV10 search for saddles and their ends in VASP, with the learned potential PET-MAD choosing the steps (102 atoms): 5,200 s on 32 vCPUs (AMD EPYC).", "first guesses at the step's saddles with the learned potential PET-MAD and D3(BJ) (102 atoms): 519 s on 16 vCPUs (Intel Xeon).", "relaxations with a learned potential, and not DFT (102 atoms): 49 s on one shared H100.", "checks of the proposed structures with the learned potential PET-MAD and D3(BJ) (102 atoms): 24 s on 8 vCPUs (Intel Xeon).", "rev-vdW-DF2 single point in VASP, after a rough start in RPBE, 5 runs (97 to 102 atoms): 120 to 383 s each on 16 vCPUs (AMD EPYC, Intel Xeon).", "RPBE single point in VASP, after a rough start in RPBE, 5 runs (97 to 102 atoms): 85 to 287 s each on 16 vCPUs (AMD EPYC).", "HSE06-D3(BJ) single point in VASP, after a rough start in RPBE, 5 runs (97 to 102 atoms): 155 to 308 s each on 32 vCPUs (AMD EPYC, Intel Xeon).", "rev-vdW-DF2 single point of a molecule in VASP, after a rough start in RPBE (5 atoms): 44 s on 8 vCPUs (Intel Xeon).", "RPBE single point of a molecule in VASP, after a rough start in RPBE (5 atoms): 19 s on 8 vCPUs (Intel Xeon).", "HSE06-D3(BJ) single point of a molecule in VASP, after a rough start in RPBE (5 atoms): 35 s on 8 vCPUs (Intel Xeon).", "r²SCAN+rVV10 force constants by finite differences in VASP, 4 runs (97 to 102 atoms): 1,908 to 4,027 s each on 32 vCPUs (AMD EPYC, Intel Xeon).", "r²SCAN+rVV10 force constants by finite differences in VASP (5 atoms): 660 s on 8 vCPUs (AMD EPYC)."]}